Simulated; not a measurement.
{"property": "adsorption energy", "adsorbate": "AlMe2Cl", "adsorbate_name": "chlorodimethylaluminium", "adsorbate_formula": "C2H6AlCl", "surface": "θ-TaN(0001), with a full layer of NH in the places of the next N", "series": ["Adsorption of the methylaluminium chlorides on θ-TaN(0001), with a full layer of NH in the places of the next N, changing the number of Cl", "Adsorption of compounds of Al on θ-TaN(0001), with a full layer of NH in the places of the next N, changing the ligands", "Adsorption of AlMe2Cl on NHx-ended nitrides, changing the nitride"], "definition": "The energy of the slab with one adsorbate, less those of the relaxed clean slab and the free adsorbate, so that a negative one means binding. It has no zero-point, thermal or spin–orbit term.", "method": "Plane-wave PAW DFT, with a dipole correction and Gaussian smearing of 0.2 eV, extrapolated to none. r²SCAN+rVV10 relaxed the slabs at a cutoff of 570 eV with a shifted 2×2 mesh, and their energies are single points with a shifted 3×3 mesh. rev-vdW-DF2 and vdW-DF2 each relaxed the lowest structure and its references again, with no search of its own (so a looser form may be lower in it) and with the slab scaled to its own lattice, at 510 eV (570 for vdW-DF2). The free adsorbate is in a box, at Γ with 0.01 eV of smearing, relaxed from a conformer that the learned potential OrbMol chose. The DFT code's cutoffs are the middle of a smooth edge, and its single points have its search for lower electronic states. The slab's runs have no spin.", "slab": "The slab was cut from the bulk crystal, with 7 atomic layers, and Ta outermost on both sides. The lowest 3 are held at the bulk's places. Its cell has 48 Ta, 48 N and 12 H, and one adsorbate on one side, which is 1.12 per nm².", "search": "The learned potential PET-MAD with D3 and another learned potential proposed poses from 240 starts and 48 further moves. DFT took a few steps in 10 trials, and went on to relax 4. The search was for the whole molecule, and didn't look for its reactions, whose products may lie much lower. Starts were put in contact, so a barrier may lie between the gas and a structure here.", "known_errors": "This sort of face wasn't checked against measurements. On others r²SCAN+rVV10 mostly bound small adsorbates too strongly, with mean errors of 23% for atoms, radicals and CO on bare metals, 31% for other molecules there and 41% on bare conducting compounds. Against the RPA on its own structures, on Cu, Ru, Mo and TiN, r²SCAN+rVV10 bound molecules more strongly by 0.42 eV on average (44%, in 38 cases), and atoms and radicals by 0.45 eV (12%, in 17). rev-vdW-DF2 did so by 21% and 13%. In 70 random cases, two searches that were at least as thorough as this one differed by over 0.05 eV in five (by up to 1.2 eV, or about 50%), and in a sixth only one of them found a minimum with the molecule whole. So a lower structure is missed in a few per cent or more. In 25 cases, 1.3 to 2 times the area moved the energy by 0.02 eV on average (1%), and 0.19 at most. On ten metallic faces two more held layers moved CO's and O's energies by 0.06 eV on average (2%), and by 0.13 at most.", "notes": ["θ-TaN has the structure of WC, and isn't the usual hexagonal phase, ε. Barrier films are mostly cubic or amorphous. The full, ordered layer is an idealised ending.", "The energies count from a single molecule, but its vapour can be largely dimers or larger clusters, from which it would bind less strongly."], "adsorption_energy_eV": {"r²SCAN+rVV10": -1.23, "rev-vdW-DF2": -0.99, "vdW-DF2": -0.67}, "agreement": "The 3 functionals agree on the sign. They span 0.56 eV, or 46% of r²SCAN+rVV10's value.", "the_same_from_half_of_[AlMe2Cl]2_eV": {"r²SCAN+rVV10": -0.51, "rev-vdW-DF2": -0.35, "vdW-DF2": -0.15}, "log10_of_the_desorption_rate_per_s": {"about": "Only an estimate, which takes the binding energy for the barrier. Its prefactor of 1e16 per second is assumed, and could be off by two or three powers of ten. Each 0.1 eV of error in the energy is about another, and r²SCAN+rVV10 mostly binds too strongly, so the true rate is probably higher, and may lie outside the range. A reaction may come first.", "150 °C": {"r²SCAN+rVV10": 1, "range_over_the_functionals": [1, 8]}, "300 °C": {"r²SCAN+rVV10": 5, "range_over_the_functionals": [5, 10]}}, "in_r²SCAN+rVV10": {"geometry": {"about": "A bond here is a distance within 0.4 Å of the sum of two covalent radii, or 0.3 Å with H.", "binding": "Its Al is bonded to 1 N of the surface. It accepts 2 hydrogen bonds. Within the slab 1 Ta–H bond formed.", "bonds_to_the_surface": {"adsorbate Al (which had bonds to 2 C and 1 Cl) to surface N (which had bonds to 1 H and 3 Ta)": {"ang": [1.99], "bond_index_ICOBI": [0.5]}}, "hydrogen_bonds_ang": [{"surface N–H···Cl": 2.49}, {"surface N–H···Cl": 2.57}], "height_of_its_lowest_Al_over_the_outermost_N_ang": 2.11, "its_most_changed_bonds_free_and_adsorbed_ang": {"Al–Cl": [[2.112, 2.235]], "Al–C": [[1.937, 1.98], [1.937, 1.976]]}, "angles_free_and_adsorbed_deg": {"at its bonded Al": [[116.4, 116.5, 127.1], [105.1, 105.5, 110.0]]}, "largest_move_in_the_slab_but_for_H_ang": {"N": 0.22}, "shortest_distance_to_its_periodic_images_ang": 5.3}, "parts_of_the_energy_eV": {"straining_the_slab": 0.9, "straining_the_adsorbate": 0.95, "between_its_periodic_images_without_the_slab": 0.0, "joining_the_two_in_those_shapes": -3.08}, "rVV10's_term_within_the_whole_eV": -0.46, "bader_charges_e": {"net_on_the_adsorbate's_atoms": 0.03, "at_its_closest_bonds_before_and_after": {"adsorbate Al (which had bonds to 2 C and 1 Cl)": [2.36, 2.42], "surface N (which had bonds to 1 H and 3 Ta)": [-1.43, -1.65]}}, "dipole_of_the_free_adsorbate_debye": 2.09, "work_function_clean_and_covered_eV": [2.97, 4.88], "other_relaxed_structures": [{"binding": "Its Al is bonded to 1 N of the surface. It accepts 3 hydrogen bonds. Within the slab 1 Ta–H bond formed.", "closest_bonds": ["adsorbate Al (which had bonds to 2 C and 1 Cl) to surface N (which had bonds to 1 H and 3 Ta), 2.00 Å"], "energy_from_the_same_zero_eV": -1.22}], "structure": {"about": "In Å, from the slab's nearest atom, with z along the outward normal.", "cell_ang": [[10.15, 0.0, 0.0], [-5.075, 8.79, 0.0], [0.0, 0.0, 32.0]], "adsorbate": ["Al -2.39 -0.93 1.14", "C -4.15 -0.54 1.95", "H -4.02 -0.67 3.02", "H -4.98 -1.20 1.66", "H -4.50 0.50 1.82", "C -1.02 0.29 1.87", "H -1.32 0.42 2.92", "H -0.95 1.30 1.45", "H -0.01 -0.12 1.91", "Cl -1.85 -2.96 1.90"], "nearest_atoms_of_the_slab": ["H 0.00 0.00 0.00", "H -5.13 -0.03 0.01", "N -2.52 -1.44 -0.78", "H -2.81 -2.36 -0.36", "H -2.57 1.54 0.03", "H -0.01 2.89 0.02", "H -5.12 -2.98 0.03", "H -2.52 -4.45 0.02", "H -0.09 -3.00 0.03", "N -5.13 -0.03 -1.00", "N -0.01 -0.03 -1.01", "N -2.58 1.44 -0.98", "N -0.04 2.89 -0.99", "H -5.13 2.93 0.02", "H -7.65 -1.48 0.02", "N -5.11 -2.97 -0.98", "N -2.58 -4.44 -0.99", "N -0.02 -2.97 -0.99", "H 2.50 1.44 0.02", "Ta -3.42 -0.06 -2.19", "Ta -0.89 1.41 -2.22", "Ta -0.88 -1.51 -2.20", "N -5.12 2.90 -0.99", "H -2.59 4.36 0.03", "N -7.65 -1.50 -0.99"]}}, "as_the_other_functionals_relaxed_it": {"rev-vdW-DF2": {"lattice_longer_by_percent": 0.3, "bond_from_its_Al_to_N_ang": 2.01}, "vdW-DF2": {"lattice_longer_by_percent": 2.7, "binding": "Its Al is bonded to 1 N of the surface. It accepts 1 hydrogen bond. Within the slab 1 Ta–H bond formed.", "bond_from_its_Al_to_N_ang": 2.06}}, "orbital_levels_from_the_vacuum_eV": {"about": "An empty level within 1.2 eV of the vacuum is left out.", "r²SCAN+rVV10": {"free_adsorbate": {"highest_filled": -6.88}}}, "runs_below": "They are those on the slab with its adsorbate, and any that ran out of memory. The references' had like inputs, and are left out with their warnings. The first steps were stopped after six on purpose, which the DFT code can call a failure.", "run_times": ["relaxations with a learned potential, and not DFT (118 atoms): 51 s on one shared H100.", "search for poses with the learned potential PET-MAD-S 1.6.0 and D3 (118 atoms): 1,269 s on 16 vCPUs (AMD EPYC).", "r²SCAN+rVV10 first steps from several poses in the DFT code, 3 runs (118 atoms): 681 to 1,749 s each on 8 vCPUs (AMD EPYC, Intel Xeon).", "r²SCAN+rVV10 relaxation, 2 runs (118 atoms): 155 to 592 s each on 8 vCPUs (AMD EPYC).", "run in the DFT code that needed more memory, 3 runs: 62 to 1,511 s each on 8 vCPUs (AMD EPYC).", "r²SCAN+rVV10 single point (118 atoms): 783 s on 16 vCPUs (AMD EPYC).", "r²SCAN+rVV10 single point, 2 runs (118 atoms): 1,026 to 1,073 s each on 8 vCPUs (AMD EPYC).", "rev-vdW-DF2 relaxation (118 atoms): 497 s on 8 vCPUs (AMD EPYC).", "rev-vdW-DF2 single point (118 atoms): 271 s on 8 vCPUs (AMD EPYC).", "vdW-DF2 relaxation (118 atoms): 518 s on 8 vCPUs (AMD EPYC).", "vdW-DF2 single point (118 atoms): 359 s on 8 vCPUs (AMD EPYC)."]}